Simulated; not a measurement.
{"formula": "Ni3Te2", "space_group": "C2/m", "property": "orbital make-up of the electronic states", "method": {"name": "r²SCAN+rVV10, with Löwdin's projections of the states", "program": "our DFT code", "known_error": "In our tests on 61 crystals, our DFT code and VASP agreed within 0.05 eV on a centre and 1 point on a share nine times in ten, but another choice of orbitals often changes a share by 10 to 60% of itself, and typically moves a centre by 0.1 eV, or by 0.3 for an early metal's d and 0.7 for a metal's p."}, "notes": ["Our DFT code projects the states on free atoms' orbitals, made orthogonal by Löwdin's method, and our own script averages over energy, so counts and shares are approximate.", "A shell's centre is the mean energy of the middle 80% of its filled states, over all its element's atoms, and its marks are the means around their 10% and 90% points. Its count includes its share of the bonds, so a formally empty shell has one too.", "Energies are from the Fermi level, and states are counted down to −12 eV, or −17 for Te 5s and Te 5p. A shell may have gaps between its marks, so its centre is a mean and needn't be a level. Weight in a distant band can pull a mark far out, and the centre too.", "Densities of states are of both spins, and are converged to about 5%, except beside narrow peaks and in dips. Those at the Fermi level are averaged over about 0.1 eV, so beside a steep edge they take in its tail.", "The rest of the states lies in shells that aren't named, such as most elements' outer s, or in no orbital, as between the atoms. Most metals' empty p shells aren't projected on, so their neighbours' counts and shares take in part of that weight.", "These states are calculated without spin–orbit coupling, which would split Te 5p."], "caution": "The crystal's structure or ground state is in some doubt; see the notes after the results.", "values": {"filled_shells": {"Ni 3d": {"electrons_per_atom": 8.9, "centre_eV": -1.98, "lower_mark_eV": -4.0, "upper_mark_eV": -0.7}, "Te 5s": {"electrons_per_atom": 1.8, "centre_eV": -12.17, "lower_mark_eV": -13.2, "upper_mark_eV": -7.2}, "Te 5p": {"electrons_per_atom": 4.3, "centre_eV": -4.21, "lower_mark_eV": -6.4, "upper_mark_eV": -1.1}}, "states_at_the_fermi_level_per_eV_per_atom": 0.74, "mean_states_per_eV_per_atom_in_ranges_from_the_fermi_level": {"−1.5 to 0 eV": 1.5, "−0.3 to 0 eV": 0.8, "0 to 0.3 eV": 0.69, "0 to 1.5 eV": 0.53}, "shares_at_the_fermi_level_percent": {"Ni 3d": 65, "Te 5p": 27, "Te 5s": 1, "the rest": 6}, "states_at_the_fermi_level_per_eV_per_atom_of_its_element": {"Ni 3d": 0.81, "Te 5s": 0.024, "Te 5p": 0.51}}, "structure": {"cell": {"a": 6.793, "b": 3.979, "c": 7.008, "beta": 108.18}, "sites": [["Ni", "2a", 0, 0, 0], ["Ni", "4i", 0.3762, 0, 0.1234], ["Te", "4i", 0.2395, 0, 0.726]], "relaxed_in": "r²SCAN+rVV10", "starting_structure": "a calculated one from the Alexandria database"}, "ground_state": {"method": "r²SCAN+rVV10", "program": "our DFT code", "energy_above_hull_meV_per_atom": 26, "magnetic_order": "none"}, "notes_on_the_results": {"notes": ["Within 1.5 eV of the Fermi level the density of states, per eV and atom and averaged over about 0.1 eV, is highest (3.22) at −0.90 eV. It stays above half of that from −1.13 to −0.73 eV. Within 1.5 eV of the Fermi level it is lowest (0.10) at the upper end of that range.", "The remaining notes are on the crystal's structure and ground state.", "The crystal's relaxation began in space group P-3m1 with 5 atoms in the primitive cell, and didn't keep that symmetry.", "The crystal lies 26 meV per atom above another structure of this formula, one built by analogy with a form of Ni₃Se₂, in space group R32.", "Another structure of this formula, a measured one (COD 1533591) in space group P2_1/m, lies 17 meV per atom below the crystal."]}, "run_times": {"this_property": ["Our DFT code, r²SCAN+rVV10 single point with density of states (10 atoms, 486 k-points, 2,890-point k-mesh for the density of states): 1.7 min on 16 vCPUs (Intel Xeon)."]}}